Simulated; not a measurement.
{"formula": "PbAlO(BO3)", "space_group": "Pnma", "property": "refractive index and optical absorption", "method": {"name": "r²SCAN by independent particles, moved to HSE06's gap, without excitons, local fields, phonons or spin–orbit coupling", "program": "dft", "known_error": "In our tests on 54 crystals with direct gaps over 1.2 eV, it missed the refractive index measured below the gap by 3% on average, while Abbe numbers were about a quarter too high, and absorption near the edge was often only half the measured."}, "notes": ["Local fields, which are strong in a molecule or a molecular ion, would lower the index most along its bonds, and can halve the birefringence. If p, d or f levels of Pb form a band edge, spin–orbit coupling mixes them, which can brighten a weak or forbidden transition, though not one that parity forbids.", "The onsets share the error of HSE06's gap. In our tests on 56 compounds of Tl, Pb or Bi, HSE06 without spin–orbit coupling missed the measured gap by 0.5 eV on average, and was usually too wide.", "Coordinates of k are in the reciprocal axes of the conventional cell.", "The remaining notes are on the crystal's structure and ground state.", "The gap in r²SCAN is typically 20 to 30% too narrow, by our tests.", "With spin–orbit coupling a gap in r²SCAN is usually too narrow, so it needn't be nearer the real one than the gap without."], "caution": "Some of these results are doubtful; see the notes after them.", "structure": {"cell": {"a": 7.026, "b": 5.747, "c": 8.044}, "sites": [["Pb", "4c", 0.0688, 0.25, 0.362], ["Al", "4a", 0, 0, 0], ["B", "4c", 0.271, 0.25, 0.7571], ["O", "4c", 0.1642, 0.25, 0.9005], ["O", "4c", 0.4022, 0.25, 0.3888], ["O", "8d", 0.1729, 0.5437, 0.1842]], "relaxed_in": "r²SCAN", "starting_structure": "a measured one from the Crystallography Open Database"}, "values": {"refractive_index_at_long_wavelengths": 1.97, "electronic_permittivity": 3.9, "refractive_index_at_589_nm": 2.03, "refractive_index_at_589_nm_by_polarisation": {"along a": 1.95, "along b": 2.08, "along c": 2.04}, "birefringence_at_long_wavelengths": 0.1, "birefringence_at_589_nm": 0.125, "abbe_number": 27, "onset_of_direct_absorption_at_1_per_μm_eV": 4.72, "onset_above_band_gap_eV": 0.68, "onset_of_direct_absorption_at_10_per_μm_eV": 4.77, "direct_absorption_at_589_nm_per_μm": 0, "efficiency_of_an_ideal_solar_cell_0.5_μm_thick_by_direct_absorption_percent": 0.0}, "ground_state": {"method": "r²SCAN", "program": "dft", "energy_above_hull_meV_per_atom": 0, "magnetic_order": "none"}, "notes_on_the_results": {"notes": ["Every transition is moved up by 0.62 eV, which makes the least direct gap 4.15 eV, as in HSE06. The band gap in HSE06 is 4.05 eV, and without phonons nothing is absorbed between the two.", "The transition across r²SCAN's least direct gap, at a point near k = (0, 0.13, 0), is forbidden or nearly so: its Kane energy 2|p|²/m is under 0.01 eV. The first transition at that point whose mean Kane energy is 1 eV or more lies 0.66 eV higher.", "Direct absorption that is under 1 per μm, but can still matter in a thick piece, begins at the least direct gap of 4.15 eV.", "The polarisations' onsets lie close together: their spread, from where one reaches 1 per μm to where all do, is 0.07 eV.", "Up to 11 eV, the mean ε₂, smoothed, has peaks of 3.9 at 5.0 eV and 4.4 at 8.3 eV.", "Spin–orbit coupling, which is left out, narrows the least direct gap by 0.24 eV, and may move the onsets by as much."]}, "run_times": {"this_property": ["HSE06 single point with band energies (28 atoms, 16 k-points, bands at 2 k-points): 17 s on 16 vCPUs (AMD EPYC).", "r²SCAN single point with independent-particle optics, 2 runs (28 atoms, 54 k-points): 25 s (1 k-point for the optics, 45 empty bands) and 8.5 min (75 empty bands) on 4 vCPUs (AMD EPYC).", "Together these used 40 vCPU-minutes."]}}